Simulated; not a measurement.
{"material": "amorphous Sb₃₉Te₆₁", "family": "selector and phase-change alloys", "design": {"base": "Te", "second": "Sb", "second_percent": 39, "third": null, "third_percent": 0, "fourth": null, "fourth_percent": 0}, "nominal_atomic_percent": {"Sb": 39.0, "Te": 61.0}, "method": "A learned potential (a NEP) cooled 6 melts of about 100 atoms (starting temperature 1200 K) at 2.1 to 6.3 K/ps, under 0.3 GPa, and another, PET-MAD, annealed them. r²SCAN+rVV10 then relaxed each glass's atoms and volume at 0 K. The melts were cooled under a load, which was chosen to bring six trial glasses near their measured densities. So fast a quench leaves more disorder than a real glass has, and the composition may really crystallise or unmix. The cells were relaxed in r²SCAN+rVV10 at one k-point, without spin, first by VASP and then more tightly by our DFT code, which moved a cell's atoms by up to 0.76 Å. The density, the neighbours, the spectrum and HSE06's levels are our DFT code's, of the cells as it left them. The moduli, the formation energy and any dielectric constant are VASP's, of the cells as VASP had left them. A cell counts as relaxed if no force is over 0.15 eV/Å. A learned potential proposes how the ions follow a strain or a field, and directions in which it slides are pinned. That can leave one cell's modulus a fifth too high. The moduli are Voigt's averages, an upper bound. Neighbours are counted within 0.4 Å of the sum of their covalent radii but not across four-membered rings, and their means are over the atoms. The mean bond length averages each kind of bond's median. The formation energy is from the elements' crystals and molecules, whose runs had their own cutoff and k-meshes, with no correction. The electrons' responses are plain r²SCAN's. The spectrum is our DFT code's, of independent electrons on a 2×2×2 mesh, with the empty bands raised by HSE06's shift. Tauc's line is fitted where α is 100,000 to 400,000 per cm. The index is at 1550 nm, from that spectrum alone. The index leaves out the defects' absorption, below the Tauc gap or under 0.25 eV in r²SCAN. From that cut up to the foot of the range of Tauc's fit, or to 0.2 eV above the cut if that is higher, ε₂ is capped by a curve of Tauc's form, (1 − cut/E)², which is scaled to meet the spectrum there, so that ε₂ falls to zero with no step. That shape is a choice. The index's standard error holds the cut and the cap still. A nearly gapless cell's index can be a fifth from the others'. The gap between a cell's HSE06 levels is left out where its gap at Γ in r²SCAN+rVV10 is under 0.25 eV, as such a cell may have a lower state with spin.", "check_against_measurements": {"summary": "Against measurements on chalcogenide films and glasses, this method's mean error, and its root-mean-square error in a change, were: density 3% low and 4% (32 cases, and 1 with no value); Young's modulus 14% low and 20% (32 cases); index 7% high and 11% (18 cases); dielectric constant κ 4% high and 24% (8 cases, and 2 with no value); Tauc gap 22% low and 29% (27 cases). Over amorphous materials of all sorts, they were 1% high and 2% for 50 bond lengths, and 1% high and 13% for 53 coordination numbers. Between like materials the Tauc gap did no better than predicting no change. There were too few cases to judge dielectric constant κ. No formation energy or thermal conductivity was compared. The check didn't have the cap on the spectrum, or our DFT code's relaxation, spectra and levels, so the errors with those are untested.", "properties": {"density": {"bar": "met", "least_change_taken_as_resolved": "10%"}, "Young's modulus": {"bar": "missed, with an error in a change of 20%, against a bar of 13% and 44% for predicting no change", "least_change_taken_as_resolved": "22%"}, "refractive index": {"bar": "missed, with an error in a change of 11%, against a bar of 3.5% and 22% for predicting no change", "least_change_taken_as_resolved": "13%"}, "mean bond length": {"bar": "missed, with an error in a change of 2.7% among films, against a bar of 2% and 22% for predicting no change", "least_change_taken_as_resolved": "4%"}, "mean coordination number": {"bar": "missed, with an error in a change of 13% (15% among films), against a bar of 10% and 69% for predicting no change", "least_change_taken_as_resolved": "17%"}}, "failed": {"Tauc gap, between like materials": "an error in a change of 29%, against a bar of 9% and 24% for predicting no change"}}, "density_g_per_cm3": {"mean": 5.844, "standard_error": 0.023, "cells": 6}, "youngs_modulus_gpa": null, "refractive_index": {"mean": 4.974, "standard_error": 0.137, "cells": 6}, "tauc_gap_ev": {"mean": 0.679, "standard_error": 0.048, "cells": 6}, "mean_coordination": {"mean": 2.627, "standard_error": 0.041, "cells": 6}, "mean_bond_length_angstrom": {"mean": 2.881, "standard_error": 0.005, "cells": 6}, "formation_energy_ev_per_atom": {"mean": 0.007, "standard_error": 0.003, "cells": 6}, "reuss_lower_bound_on_youngs_modulus_gpa": null, "neighbours": {"Sb": {"Sb": {"number": 0.239, "median_distance_angstrom": 2.955}, "Te": {"number": 3.056, "median_distance_angstrom": 2.881}}, "Te": {"Sb": {"number": 1.954, "median_distance_angstrom": 2.881}, "Te": {"number": 0.246, "median_distance_angstrom": 2.825}}}, "spectrum": {"note": "Near and below the gap it includes the defect states that so fast a quench leaves. There one cell's transition can dominate, and so coarse a mesh can exaggerate it.", "photon_energy_ev": [0.2, 0.7, 1.2, 1.7, 2.2, 2.7, 3.2, 3.7], "epsilon_2": [0.0, 3.481, 10.946, 19.94, 24.258, 22.436, 18.526, 14.306]}, "each_cells_hse06_gap_between_levels_at_gamma_ev": null, "hse06_shift_of_the_spectrum_ev": 0.252, "each_cells_refractive_index": [5.055, 5.517, 4.948, 4.838, 4.948, 4.492], "notes_on_the_results": {"why_null": "Values of each_cells_hse06_gap_between_levels_at_gamma_ev, youngs_modulus_gpa and reuss_lower_bound_on_youngs_modulus_gpa that aren't known to be sound are left out.", "remarks": ["6 of the 6 melts showed Bragg peaks at first, and ended amorphous only when cooled again, faster.", "Cell 1 gave no response to a field. As VASP had left it, its gap in r²SCAN is under 0.25 eV, which is too narrow for a finite field.", "Cell 2 gave no response to a field. As VASP had left it, its Born charges missed their sum rule by over 0.1 e an atom, as a stalled run's can, and it is left out.", "Cell 3 gave no response to a field. The electrons didn't reach self-consistency.", "Cell 4 gave no response to a field. As VASP had left it, its gap in r²SCAN is under 0.25 eV, which is too narrow for a finite field.", "HSE06's highest filled and lowest empty levels at Γ may be a defect's.", "HSE06's shift is how much further apart it puts the six levels on each side of the gap, on average, than r²SCAN does.", "Tauc's line is fitted to the cells' mean r²SCAN spectrum of independent electrons, raised by HSE06's shift, where α is 100,000 to 400,000 cm⁻¹.", "The cells that have a spectrum have a mean density of 5.844 g/cm³.", "These cells' mean spectrum absorbs at the index's wavelength (α is about 30,000 cm⁻¹, before any cap), so that figure is the real part.", "The index depends on the place and the shape of its cut. With a linear ramp from 0.2 eV below the cut to 0.2 eV above it, in place of the cap, it would be 4.955."]}, "run_times": ["melt and quench on a learned NEP in LAMMPS, and an anneal on PET-MAD-S 1.6, 6 runs (98 to 102 atoms): 1,410 to 1,587 s each on 4 vCPUs (AMD EPYC).", "r²SCAN+rVV10 relaxation in our DFT code, 6 runs (98 to 102 atoms): 72 to 286 s each on 8 vCPUs (AMD EPYC, Intel Xeon).", "r²SCAN optical spectrum and HSE06 levels in our DFT code, 6 runs (98 to 102 atoms): 127 to 173 s each on 16 vCPUs (AMD EPYC)."]}